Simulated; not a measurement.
{"formula": "AgAu2", "space_group": "P-3m1", "property": "Mössbauer parameters", "of": {"nucleus": "197Au"}, "method": {"name": "r²SCAN", "program": "dft", "known_error": "Those of linear gold(I) were 11 to 38% too small, and those of square-planar gold(III) up to 1.9 mm/s off, most of all where the measured one is near zero."}, "notes": ["Spin–orbit coupling is left out, which can move the gradients at and beside Au. In our tests it moved some heavy elements' by next to nothing, and Bi's in Bi₂Se₃ by over half."], "structure": {"cell": {"a": 4.642, "c": 2.824}, "sites": [["Ag", "1a", 0, 0, 0], ["Au", "2d", "1/3", "2/3", 0.3545]], "relaxed_in": "r²SCAN", "starting_structure": "a calculated one from the Alexandria database"}, "values": {"sites": {"Au": {"isomer_shift_mm_per_s": null, "quadrupole_splitting_mm_per_s": -0.27, "Vzz_1e21_V_per_m2": -2.5, "asymmetry": 0, "Vzz_axis": "along c (towards a neighbouring Au)"}}}, "ground_state": {"method": "r²SCAN", "program": "dft", "energy_above_hull_meV_per_atom": 32, "magnetic_order": "none"}, "notes_on_the_results": {"notes": ["The parameters are for atoms at rest. Velocities are for the γ ray of 77.3 keV. The splitting has the sign of eQVzz, for the ground level's tabulated quadrupole moment Q of +547 mb (Stone, IAEA, INDC(NDS)-0833, 2021).", "At Au the isomer shift comes out as +0.25 mm/s.", "By Löwdin's projections in the DFT code, Au's d orbitals hold 9.79 electrons, and dxy + dx²−y² − (dxz + dyz)/2 − dz² is +0.01, with z along the axis of Vzz. These counts move charge from anions to cations, so they compare only between sites with like neighbours, and to about 0.03 electron. A positive imbalance makes Vzz more positive, but uneven p orbitals, which aren't counted, often outweigh it.", "The isomer shift is against a source in Pt, from the density at the nucleus by a straight line that is fitted to the measured shifts of 12 sites. It misses those by nearly a fifth of their range, so the shift isn't given as a value.", "The remaining notes are on the crystal's structure and ground state.", "Another structure of this formula, one from Alexandria in space group Immm, lies 28 meV per atom below the crystal."]}, "run_times": {"this_property": ["r²SCAN single point with electric field gradients (3 atoms, 18,432 k-points): 55 s on 4 vCPUs (Intel Xeon).", "r²SCAN single point with electric field gradients on a coarser k-mesh as a check (3 atoms, 7,776 k-points): 22 s on 4 vCPUs (Intel Xeon).", "r²SCAN single point (3 atoms, 4,508 k-points): 24 s on 4 vCPUs (Intel Xeon).", "Together these used 6.7 vCPU-minutes."]}}